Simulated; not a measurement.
{"formula": "Sr5Ge3", "space_group": "I4/mcm", "property": "surface energy and work function", "of": {"face": "(1 1 2)", "terminations": ["2 Sr, with Sr at 0.64 Å beneath it as cut", "Sr, with 2 Sr at 0.39 Å beneath it as cut"]}, "method": {"name": "r²SCAN on a slab", "program": "dft", "known_error": "In our r²SCAN tests, work functions were 0.2 eV too low on average and up to 0.7 (37 faces of 16 crystals), and five elements' mean surface energies within 21% of measurement; compounds' are untested."}, "notes": ["The surface stress is rough: in our test on one face of a metal, it went from 0.8 to 1.9 N/m with the mesh and the thickness.", "The cut breaks 14.2 Sr–Ge (3.25 to 3.95 Å) and 10.6 Sr–Sr (3.72 to 4.15 Å) bonds per nm², for the two new faces together.", "The slab's two sides differ, so its energy and stress are their means, and any pair of numbers is in the order of the terminations.", "The slab is bare and stoichiometric. A learned potential (PET-OMat) chose its cut and starting positions, from which r²SCAN relaxed it, with its middle held. A reconstruction may have been missed, and no other thickness was tried."], "values": {"mean_surface_energy_J_per_m2": 0.65, "work_function_eV": [2.33, 2.37], "mean_tensile_surface_stress_averaged_over_directions_N_per_m": 0.9, "outer_atoms_move_out_from_slab_middle_A": [{"Sr": -0.16}, {"Sr": -0.16}]}, "structure": {"cell": {"a": 8.159, "c": 15.805}, "sites": [["Sr", "4c", 0, 0, 0], ["Sr", "16l", 0.1797, 0.6797, 0.1393], ["Ge", "4a", 0, 0, 0.25], ["Ge", "8h", 0.387, 0.887, 0]], "relaxed_in": "r²SCAN", "starting_structure": "a measured one from the Crystallography Open Database", "slab": {"atoms": 48, "thickness_A": 14.0, "surface_cell": {"a": 9.78, "b": 11.54, "gamma": 90.0}}}, "ground_state": {"method": "r²SCAN", "program": "dft", "energy_above_hull_meV_per_atom": 7, "magnetic_order": "none"}, "notes_on_the_results": {"notes": ["Another cut of this face gives 0.62 J/m²."]}, "run_times": {"this_property": ["The learned potential PET-OMat, first guess at the structure, which DFT may not use (16 atoms): 10 s on 4 vCPUs (AMD EPYC).", "The learned potential PET-OMat, screening and relaxations of candidate slabs, 3 runs (at most 112 atoms): from 50 s (1 face) to 3.7 min (14 faces) on 16 vCPUs, summing to 6.4 min.", "r²SCAN relaxation in a fixed cell, 6 runs (cell with vacuum): from 37 s (32 atoms, 25 k-points, 5 steps) to 3.2 min (64 atoms, 12 k-points, 8 steps) on 16 vCPUs (AMD EPYC), summing to 11 min.", "r²SCAN single point, 10 runs: from 36 s (16 atoms, 441 k-points) to 2.6 min (32 atoms, 42 k-points, cell with vacuum) on 16 vCPUs (AMD EPYC), summing to 14 min.", "Together these used 8.6 vCPU-hours.", "These runs were for 6 cuts of its faces together."]}}